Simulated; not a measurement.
{"formula": "MoCrB2", "space_group": "I-4m2", "property": "magnetocrystalline anisotropy and orbital moments", "method": {"name": "r²SCAN with spin–orbit coupling, in the projected form, by second variation, summed by tetrahedra, without the spins' canting", "program": "dft", "known_error": "On 20 ferromagnetic metals in our tests, given their measured structures and orders, it had the measured easy direction for 16 and the anisotropy constant within a factor of two for 10, but another order can reverse its sign. r²SCAN has no unique form for spins that can tilt. On 60 random magnets with small cells, in the DFT code but with smearing, older PAW data and coarser k-meshes, the spin–orbit part in its multicollinear form, which we trust less, differed from the projected form's by a median of 21%, and had the other sign for 6."}, "notes": ["In the calculated order, spins are opposed in half of the Cr–Cr pairs at 2.73 Å and in all at 3.05 Å. The real crystal's pattern can be another.", "The anisotropy is for 0 K, and includes the dipolar energy.", "The remaining notes are on the crystal's structure and ground state.", "r²SCAN puts the magnetic metals Cr, Fe and Co too low in energy beside many of their compounds, so one that has been made can seem unstable, most of all where that element is among its competing phases.", "r²SCAN can give a metal moments that are too large, or that the real one lacks, and can choose the wrong order."], "caution": "Some of these results are doubtful; see the notes after them.", "structure": {"cell": {"a": 3.046, "c": 16.294}, "sites": [["Mo", "4e", 0, 0, 0.1955], ["Cr", "4f", 0, 0.5, 0.0516], ["B", "4e", 0, 0, 0.3515], ["B", "4f", 0, 0.5, 0.5861]], "relaxed_in": "r²SCAN", "starting_structure": "a calculated one from the Open Quantum Materials Database"}, "values": {"anisotropy_constant_MJ_per_m3": 0.0072, "anisotropy_energy_meV_per_magnetic_atom": 0.0017, "easy_axis": "c", "hard_axis": "[110]", "direction_is_clear_of_the_k_point_error": false}, "ground_state": {"method": "r²SCAN", "program": "dft", "energy_above_hull_meV_per_atom": 16, "magnetic_order": "antiferromagnetic"}, "notes_on_the_results": {"notes": ["Spin–orbit coupling is added to the collinear state by second variation. In r²SCAN the spin moments within atomic spheres are Cr ±1.35 μB.", "The easiest direction comes out as c. Spins along [1 −1 0] cost 0.0017 meV per magnetic atom more, and along [110], the hardest, 0.0363. The barrier between the first two is K = 0.0072 MJ/m³, to within about 0.0075 from the k-points and how they are summed. K is too near its error, so which direction is easier isn't settled. The order has less symmetry than the crystal, and this is for the domain whose spins are reversed by the shortest step along [1 −1 1] and kept by that along [111].", "In meV per magnetic atom, the energy along [1 −1 0] less that along c is made of −0.0007 from spin–orbit coupling in second variation with smearing, +0.0036 from removing the smearing and −0.0012 from the dipolar fields between the atoms (without a sample's shape). Half the change in each element's spin–orbit energy is Mo −0.0192, Cr +0.0192, B +0.0001. That splits what two elements cause together equally between them, and would add up to the first part if second order were exact. The shares leave out what removing the smearing adds, so they are at best a rough guide to which element causes the anisotropy.", "Orbital moments projected on orthogonalised (Löwdin) atomic orbitals are all under 0.002 μB.", "The elements' parts nearly cancel, so second variation may be far off a self-consistent result.", "The dipolar part is summed over the spin density of the run without spin–orbit coupling. It leaves out each atom's field on itself, taking an atom to be all the points that lie nearest to it. With touching spheres as the atoms, it would be −0.0019 meV per magnetic atom, in place of −0.0012.", "In its projected form, r²SCAN sees the spin density only along the direction that is being tested, so a tilt of the spins away from that direction has no exchange field. Symmetry lets the spins cant when they lie along some of these directions. The projected form leaves out the energy of that canting, which can exceed the whole anisotropy, and reverse its sign.", "The finest k-mesh has 2,304 points. The directions' energies are summed on it by tetrahedra, which have no smearing but converge more slowly with the k-mesh. The density, the spin and orbital moments and the elements' shares have a Gaussian smearing of 0.1 eV. The PAW data and the cutoff, of 528 eV, are the defaults of the DFT code."]}, "run_times": {"this_property": ["r²SCAN single point (16 atoms, 288 k-points, spin-polarised): 74 s on 4 vCPUs (Intel Xeon).", "NumPy and SciPy, dipolar sum over the spin density: 12 s on 4 vCPUs (Intel Xeon).", "r²SCAN single point with force-theorem magnetic anisotropy, continued from the converged state (16 atoms, 288 k-points, 2,304-point k-mesh for the non-self-consistent bands, spin-polarised): 20 min on 4 vCPUs (Intel Xeon).", "Together these used 86 vCPU-minutes."]}}